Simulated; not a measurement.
{"formula": "Ra5SrO6", "space_group": "C2/m", "property": "spin–orbit splittings at the band edges", "method": {"name": "r²SCAN with spin–orbit coupling", "program": "dft", "known_error": "In our tests on 11 semiconductors with no atom heavier than tellurium, r²SCAN's split-off energies were typically 5% under the measured ones (in Carrier and Wei, arXiv:cond-mat/0403409), while its gaps are usually too narrow, and its spin splittings have had only one test against measurement (Sakano et al., arXiv:1205.3005)."}, "notes": ["The bands, and so the gap, were made self-consistent with spin–orbit coupling, with no atom moved.", "The crystal has an inversion, which with time reversal keeps every level twofold, so no band's spins are split.", "Coordinates of k are in the reciprocal axes of the conventional cell.", "The remaining notes are on the crystal's structure and ground state.", "Nearly all the compounds of Ra from which the hull is built are copies of like elements' compounds, so a missing competing phase is likelier than usual.", "The gap in r²SCAN is typically 20 to 30% too narrow, by our tests.", "With spin–orbit coupling a gap in r²SCAN is usually too narrow, so it needn't be nearer the real one than the gap without."], "structure": {"cell": {"a": 6.911, "b": 11.975, "c": 6.886, "beta": 109.44}, "sites": [["Ra", "2a", 0, 0, 0], ["Ra", "4g", 0, 0.3364, 0], ["Ra", "4h", 0, 0.1675, 0.5], ["Sr", "2d", 0, 0.5, 0.5], ["O", "4i", 0.2665, 0, 0.7447], ["O", "8j", 0.2362, 0.3434, 0.7397]], "relaxed_in": "r²SCAN", "starting_structure": "a guess, made by putting other elements into another crystal's structure, with its cell estimated from like compounds, by learned potentials and a fit to DFT's volumes"}, "values": {"r²SCAN_gap_without_the_coupling_eV": 2.36, "r²SCAN_gap_with_the_coupling_eV": 2.24, "valence_top_at": "zone-boundary point k = (0, 1, 0)", "conduction_bottom_at": "zone-boundary point k = (0, 1, 0)", "valence_spin_splitting_meV": 0, "valence_spin_splitting_coefficient_α_eV_Å": 0, "conduction_spin_splitting_meV": 0, "conduction_spin_splitting_coefficient_α_eV_Å": 0}, "ground_state": {"method": "r²SCAN", "program": "dft", "energy_above_hull_meV_per_atom": 24, "magnetic_order": "none"}, "notes_on_the_results": {"notes": ["Without the coupling, the valence edge at the zone-boundary point k = (0, 1, 0) has three levels within 283 meV. With it, the second pair of levels there lies 204 meV lower than the first, and the third 472 meV lower. The closest fit to one threefold level has a split-off energy of 314 meV. That doesn't count as a value, since without the coupling another level lies only 214 meV beyond them, and may be among those pairs.", "Without the coupling, the conduction edge isn't a threefold level that lies clear of the other bands, so it gets no split-off energy."]}, "run_times": {"this_property": ["r²SCAN+SOC single point with band energies (12 atoms, 36 k-points, with a search for the band edges over many further k-points): 15 min on 16 vCPUs (Intel Xeon)."]}}